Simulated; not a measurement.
{"series": "On bare MgO(100), one Mg atom takes one acnac after another", "what_changes": "their number", "about": "These values are gathered from the members' own records, and the series may have further members that aren't given here. A pair of members is compared in the methods that have both. The methods disagree on it if two put it in opposite orders, each by more than any stated margin, and it's otherwise too close to tell if one is within that margin. Signs are counted likewise. A percentage is null where the mean size is within the margin. Agreement between methods doesn't show that they're right.", "quantities": [{"quantity": "the energy to take up the last ligand from its acid, in eV", "methods_and_checks": ["A model of a step in thermal atomic layer etching. Materials and reagents are varied systematically, so this pair needn't be a known or workable etch. Each value is the energy of its equation's right side less the left, so a large positive one is a very unfavourable step. What isn't in square brackets is a gas. Each gas is the one written molecule, though some would condense or form dimers, as those of Al and Ga do strongly. Plane-wave PAW DFT, with no zero-point terms. Learned potentials proposed the structures, r²SCAN+rVV10 converged them, and any other method is a single point on those. RPBE has no dispersion term, so can put a state that dispersion binds, as it does a large adsorbed molecule, far too high. This sort missed our check against whether acetylacetone etches oxide powders continuously, a little or not at all, which tests only an order. Over 9 cases, the energy of an atom's whole removal from one flat face in r²SCAN+rVV10 put 7 of 20 like pairs (35%) in the measured order, where the mark was 75% and chance gives 50%. So these energies alone don't tell which oxides an acid etches. No other acid was tested. Split afterwards, 4 of 6 pairs of one valence were right, but only 3 of the other 14. The likely reason is that these energies lack the entropy of the gas that is used up, and so favour a metal that takes more ligands. With two or more ligands on the atom, one search alone can miss a far lower form. "], "members": [{"member": "1", "note": "[surface] + Hacnac → [Mg with 1 acnac, 1 H]. acnac is 4-iminopent-2-en-2-olate.", "r²SCAN+rVV10": -1.0, "HSE06-D3(BJ)": -1.16, "rev-vdW-DF2": -0.72, "RPBE": 0.16, "ωB97M-V": -1.01}, {"member": "2", "note": "[Mg with 1 acnac, 1 H] + Hacnac → [Mg with 2 acnac, 2 H]. With 2 acnac, the Mg atom has moved 3.0 Å from its site, and is already partly removed. acnac is 4-iminopent-2-en-2-olate.", "r²SCAN+rVV10": -1.33, "HSE06-D3(BJ)": -1.38, "rev-vdW-DF2": -1.05, "RPBE": 0.17, "ωB97M-V": -1.37}], "agreement": {"margin": 0.03, "all methods but RPBE": {"on_each_member's_sign": {"agree": 2, "disagree": 0}, "on_each_pair's_order": {"agree": 1, "disagree": 0}}, "all methods": {"on_each_member's_sign": {"agree": 0, "disagree": 2}, "on_each_pair's_order": {"agree": 0, "disagree": 0, "too_close_to_tell": 1}}, "HSE06-D3(BJ) against r²SCAN+rVV10": {"on_each_member's_sign": {"agree": 2, "disagree": 0}, "on_each_pair's_order": {"agree": 1, "disagree": 0}, "mean_difference": -0.105, "mean_absolute_difference_as_percent_of_the_mean_size": 9.0, "mean_absolute_difference_in_changes_between_members_as_percent_of_their_mean_size": 33.3}, "rev-vdW-DF2 against r²SCAN+rVV10": {"on_each_member's_sign": {"agree": 2, "disagree": 0}, "on_each_pair's_order": {"agree": 1, "disagree": 0}, "mean_difference": 0.28, "mean_absolute_difference_as_percent_of_the_mean_size": 24.0, "mean_absolute_difference_in_changes_between_members_as_percent_of_their_mean_size": 0.0}, "ωB97M-V against r²SCAN+rVV10": {"on_each_member's_sign": {"agree": 2, "disagree": 0}, "on_each_pair's_order": {"agree": 1, "disagree": 0}, "mean_difference": -0.025, "mean_absolute_difference_as_percent_of_the_mean_size": 2.1, "mean_absolute_difference_in_changes_between_members_as_percent_of_their_mean_size": 9.1}, "RPBE against r²SCAN+rVV10": {"on_each_member's_sign": {"agree": 0, "disagree": 2}, "on_each_pair's_order": {"agree": 0, "disagree": 0, "too_close_to_tell": 1}, "mean_difference": 1.33, "mean_absolute_difference_as_percent_of_the_mean_size": 114.2, "mean_absolute_difference_in_changes_between_members_as_percent_of_their_mean_size": 103.0}}}]}